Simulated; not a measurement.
{"formula": "TiB2", "space_group": "P6/mmm", "property": "relaxed structure and ground state", "method": {"name": "LAK", "program": "VASP 6.6.1", "in_general": "The crystal is relaxed with density functional theory in VASP, a plane-wave PAW code, using LAK, a meta-GGA functional, with spin. DFT starts from a learned potential's guess (PET-MAD or PET-OMat) where that lies near the starting structure, and from the starting structure too where the guess goes far. A few collinear magnetic orders are tried wherever a moment survives, and the relaxation keeps the starting symmetry unless such an order lowers it. All this is at 0 K, for perfectly ordered crystals, without zero-point energy, spin–orbit coupling, a Hubbard U or long-range dispersion forces. VASP gives the energies, forces and stresses, and our own optimiser moves the atoms and the cell, with the stress corrected for the finite cutoff."}, "values": {"volume_Å3_per_atom": 8.63, "density_g_per_cm3": 4.46, "formation_energy_eV_per_atom": -1.09, "band_gap_eV": 0.0, "magnetic_order": "none"}, "structure": {"cell": {"a": 3.034, "c": 3.247}, "sites": [["Ti", "1a", 0, 0, 0], ["B", "2d", "1/3", "2/3", 0.5]], "relaxed_in": "LAK", "starting_structure": "a measured one from the Crystallography Open Database", "before_relaxation": {"space_group": "P6/mmm", "cell": {"a": 3.029, "c": 3.228}, "sites": [["Ti", "1a", 0, 0, 0], ["B", "2d", "1/3", "2/3", 0.5]]}}, "measured": ["Measured at an unlisted temperature: a = 3.029 Å and c = 3.228 Å (Möhr et al., Zeitschrift für anorganische und allgemeine Chemie, 1996; COD 2002799). The relaxed volume is 0.9% larger."], "notes_on_the_results": {"notes": ["Relaxed TiB₂: space group P6/mmm, 3 atoms in the primitive cell, 8.63 Å³ per atom, 4.46 g/cm³", "Neighbours: Ti has 12 B at 2.39 Å and 8 Ti (6 at 3.03 and 2 at 3.25 Å). B has 3 B at 1.75 Å and 6 Ti at 2.39 Å.", "Formation energy: −1.090 eV per atom, from ω-Ti (space group P6/mmm, ferrimagnetic in LAK, unlike the real metal; LAK puts this form 16 meV per atom lower than hcp Ti) and α-rhombohedral B (space group R-3m).", "Magnetism: no moments. No lower state came from starting with parallel spins.", "Band gap (LAK): none, so it is a metal. Its electrons could fill whole bands, but these overlap the next by at least 0.75 eV. The density of states at the Fermi level, averaged over about 0.1 eV, is 0.12 per eV per atom."]}, "run_times": {"this_calculation": ["VASP, LAK single point, 3 runs (3 atoms, light settings): from 27 s (1,210 k-points) to 52 s (1,210 k-points, spin-polarised) on 4 vCPUs (AMD EPYC), summing to 1.8 min.", "The learned potential PET-OMat, finite-difference Hessian to precondition DFT's relaxation, 2 runs (3 atoms): 11 to 14 s each on 4 vCPUs (Intel Xeon).", "VASP, LAK relaxation, 2 runs (3 atoms, 3 steps): 75 s (900 k-points) and 90 s (4,800 k-points) on 4 vCPUs.", "VASP, LAK single point with band energies (3 atoms, 2,028 k-points, bands at 317 k-points): 54 s on 4 vCPUs (Intel Xeon).", "Together these used 24 vCPU-minutes."]}}